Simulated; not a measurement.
{"material": "amorphous SiO₂/largely crystalline HfO₂ with an oxide layer of 75% Pb and 25% Th", "family": "dipole layers between amorphous silica and largely crystalline hafnia", "design": {"dopant": "Pb", "codopant": "Th", "share": 25}, "added_cations_1e14_per_cm2": {"Pb": 5.44, "Th": 1.81}, "method": "Learned potentials made this structure. NEP89 quenched the two films, and PET-MAD relaxed them, and then, with every mass set to 25 u, melted the middle of the stack at 5000 K, held it at 3200 K for 4.5 ps, cooled it to 1400 K in 9 ps and then to 100 K, and relaxed it. r²SCAN at 500 eV (PAW, Γ point, dipole correction) then relaxed it for up to 12 steps, towards 0.12 eV/Å. Atoms tagged 0 stayed where the potentials put them, and those tagged 2 moved as one body. The undoped stacks' and crystalline oxides' values were calculated beforehand in the DFT code, with the same PAW files. A threshold shift is the vacuum step of a blank, which is the same stack with a layer of HfO₂, less this stack's.", "check_against_measurements": "This method missed its check: for six elements, differences between mean shifts were 0.32 V off, where 0.25 was allowed and predicting no change gives 0.44. That supports a large change's direction, and not its size. The other quantities are unchecked. No measured shift was compared for Pb. No measured shift was compared for Th.", "limits": "There is no silicon channel, gate metal or fixed charge, and the layer was put at the interface by hand. The potentials have no explicit long-range electrostatics. PET-MAD's energies favour large dipoles more than r²SCAN's do, so it probably exaggerates differences between layers. The slab's free faces can set its gap. The melt's height is fixed by an assumed volume for each oxide, which the added thickness mostly repeats.", "note": "This is one small glass. Its step scatters from glass to glass by 0.6 to 1.2 V, depending on the layer, so only the mean of many is a prediction. A state's shares are as the DFT code divides it among the atoms, and another division would give other shares.", "zero_of_the_shifts": "The blank only adds HfO₂ to HfO₂, which should shift nothing, yet its vacuum step lies 0.26 ± 0.05 V from that of the stack with no layer, for an unknown cause. So the zero of these shifts is unsure by about that much, and those from the blank were mostly more negative than the measured ones.", "threshold_shift_of_all_cells_V": {"mean": -0.705, "standard_error": 0.078, "cells": 128, "mean_from_the_stack_with_no_layer": -0.44}, "r2SCAN": {"vacuum_step_hafnia_less_silica_eV": 0.007, "slab_gap_eV": 3.382, "highest_filled_state_shares": {"O": 0.94, "Si": 0.0, "Hf": 0.02, "Pb": 0.03, "Th": 0.01}, "lowest_empty_state_shares": {"O": 0.36, "Si": 0.02, "Hf": 0.0, "Pb": 0.61, "Th": 0.0}, "threshold_shift_V": -1.284, "largest_force_left_eV_per_angstrom": 0.534, "dopants": {"Pb": {"effective_coordination_number": 3.03, "oxygen_bond_angstrom": 2.319, "share_of_its_oxygens_on_Si": 0.64, "share_of_its_oxygens_on_Hf": 0.29}, "Th": {"effective_coordination_number": 5.94, "oxygen_bond_angstrom": 2.357, "share_of_its_oxygens_on_Si": 0.25, "share_of_its_oxygens_on_Hf": 0.75}}, "Si_O_Si_bridges": 42, "oxygens_on_one_Si": 11, "O_O_bonds": 0}, "structure_from_the_learned_potentials": {"cell_angstrom": [10.5, 10.5, 30.0], "elements": "O O O O O O Si O Si Si Si O O O O O Si Si Si O O O O O O Si Si Si O O O Si O O O O Si O O O O Si O O O O Si Si O O Si Si O O Si O O O O O Si Si Si Si O O O Si O O O Si O O Hf O O Hf Hf Hf O O O Hf O O O O Hf O O O Hf O O Hf O O O O Hf O Hf O O Hf O O O O O O Hf Hf Hf O Hf Hf O O O Hf Hf O Hf O O O Hf O Hf O O O O O O O O Hf Hf O O Hf Pb O O O O Pb Th Pb Pb Pb O Th O O O O O Pb", "tags": "010001100100101110101101100111011110100001101111011100001100000110101010222211121121122122122121222111221222211122111111122211121211212121222211111111111111111111", "positions_angstrom": [[2.609, 7.785, 8.388], [6.226, 5.704, 12.172], [5.663, 5.964, 8.605], [4.306, 8.141, 6.439], [8.296, 1.01, 6.276], [5.381, 7.51, 14.747], [9.009, 3.258, 11.296], [8.242, 5.737, 7.6], [5.286, 4.387, 8.538], [1.745, 0.487, 16.457], [10.488, 8.053, 6.553], [6.395, 3.799, 7.529], [4.013, 4.462, 11.8], [2.153, 3.563, 5.819], [5.558, 3.492, 9.838], [7.607, 10.022, 9.674], [2.425, 4.341, 11.979], [8.825, 5.439, 6.113], [1.257, 7.327, 9.187], [3.838, 4.085, 7.876], [5.524, 0.918, 10.567], [1.772, 5.833, 12.134], [0.274, 1.742, 6.109], [9.425, 2.863, 12.725], [3.817, 9.381, 14.124], [6.728, 1.001, 6.606], [0.624, 3.317, 6.354], [2.217, 9.638, 13.853], [7.59, 6.869, 9.958], [7.95, 2.04, 10.435], [6.477, 1.127, 8.234], [6.054, 0.022, 9.322], [2.039, 3.461, 13.264], [6.059, 8.928, 12.583], [6.141, 2.962, 12.225], [6.797, 8.0, 7.624], [0.806, 4.152, 9.454], [1.538, 8.068, 6.036], [9.853, 0.628, 8.304], [2.889, 5.972, 6.364], [6.051, 10.086, 6.182], [2.207, 7.384, 12.059], [9.936, 0.298, 10.863], [4.785, 4.361, 5.46], [2.057, 0.406, 12.877], [0.92, 5.764, 9.419], [6.265, 2.372, 10.744], [8.9, 0.556, 9.704], [9.567, 6.902, 5.815], [10.094, 3.316, 10.097], [4.855, 8.295, 13.391], [7.637, 6.077, 11.408], [9.976, 4.324, 5.784], [4.895, 9.647, 8.504], [7.15, 6.618, 8.417], [6.222, 2.207, 5.622], [1.511, 8.303, 13.203], [1.56, 7.988, 10.651], [7.487, 4.775, 5.35], [0.604, 3.731, 7.908], [3.409, 4.463, 6.342], [5.507, 8.925, 7.186], [6.265, 3.812, 5.908], [5.377, 4.404, 12.682], [3.805, 7.533, 12.316], [0.049, 7.833, 8.205], [1.996, 3.693, 10.493], [2.859, 7.511, 6.804], [8.499, 6.912, 12.442], [9.984, 9.557, 6.204], [1.831, 1.943, 15.693], [9.77, 0.587, 6.697], [8.847, 3.618, 22.636], [1.854, 8.869, 22.642], [7.098, 10.283, 23.121], [3.598, 1.223, 24.65], [1.999, 4.742, 18.898], [3.531, 0.814, 19.203], [1.828, 3.435, 20.454], [5.349, 2.37, 24.224], [8.83, 1.909, 18.874], [8.398, 8.315, 14.945], [3.603, 8.914, 24.601], [0.14, 0.779, 19.292], [7.053, 7.49, 20.774], [1.851, 6.147, 22.833], [7.1, 6.474, 24.645], [0.071, 4.76, 20.807], [7.099, 5.033, 23.12], [1.85, 3.619, 22.638], [5.397, 7.332, 18.961], [5.352, 3.616, 22.637], [3.599, 10.282, 23.124], [9.056, 7.243, 19.233], [8.849, 8.867, 22.639], [7.133, 6.086, 19.245], [0.101, 6.474, 24.647], [5.348, 0.896, 22.835], [7.1, 1.224, 24.646], [8.741, 4.743, 18.821], [0.116, 5.771, 18.609], [8.932, 9.933, 19.043], [8.848, 2.371, 24.221], [3.601, 3.665, 24.595], [3.648, 7.5, 20.735], [1.852, 7.618, 24.225], [1.85, 0.897, 22.834], [0.099, 1.225, 24.648], [3.601, 6.472, 24.646], [1.376, 7.069, 19.642], [7.18, 7.111, 17.198], [3.567, 4.782, 20.991], [0.1, 10.284, 23.124], [3.6, 5.033, 23.119], [8.718, 8.682, 20.586], [7.006, 10.063, 17.267], [5.352, 3.372, 20.442], [3.557, 6.063, 19.268], [7.157, 4.802, 20.936], [3.224, 0.238, 17.12], [0.208, 7.378, 17.199], [5.35, 7.619, 24.221], [1.85, 2.37, 24.223], [0.099, 8.915, 24.599], [5.313, 8.649, 20.559], [3.641, 10.061, 21.008], [5.364, 1.9, 18.858], [8.85, 0.894, 22.833], [1.94, 8.669, 20.591], [5.348, 8.868, 22.636], [7.091, 0.804, 19.095], [7.074, 10.05, 20.842], [5.35, 6.145, 22.831], [7.092, 2.274, 20.655], [7.097, 8.916, 24.596], [0.071, 2.206, 20.758], [7.1, 3.667, 24.597], [0.064, 9.755, 20.99], [0.097, 3.666, 24.594], [0.099, 5.034, 23.12], [8.85, 7.619, 24.224], [8.85, 6.146, 22.833], [1.794, 1.995, 18.922], [8.847, 3.406, 20.415], [3.667, 2.256, 14.323], [1.519, 9.815, 15.29], [0.441, 4.87, 16.729], [0.288, 0.357, 17.213], [1.845, 9.996, 19.181], [1.777, 6.515, 15.865], [5.203, 8.534, 17.014], [1.598, 0.711, 10.788], [8.276, 9.119, 12.844], [7.344, 6.271, 14.938], [3.601, 2.289, 20.659], [9.017, 8.791, 16.996], [8.172, 4.6, 11.009], [5.336, 4.85, 19.034], [5.087, 9.856, 18.955], [5.069, 4.279, 14.226], [3.409, 7.025, 17.405], [0.029, 3.212, 15.155]]}, "structure_after_r2SCAN": {"cell_angstrom": [10.5, 10.5, 30.0], "elements": "O O O O O O Si O Si Si Si O O O O O Si Si Si O O O O O O Si Si Si O O O Si O O O O Si O O O O Si O O O O Si Si O O Si Si O O Si O O O O O Si Si Si Si O O O Si O O O Si O O Hf O O Hf Hf Hf O O O Hf O O O O Hf O O O Hf O O Hf O O O O Hf O Hf O O Hf O O O O O O Hf Hf Hf O Hf Hf O O O Hf Hf O Hf O O O Hf O Hf O O O O O O O O Hf Hf O O Hf Pb O O O O Pb Th Pb Pb Pb O Th O O O O O Pb", "tags": "010001100100101110101101100111011110100001101111011100001100000110101010222211121121122122122121222111221222211122111111122211121211212121222211111111111111111111", "positions_angstrom": [[2.609, 7.785, 8.388], [6.387, 5.659, 12.174], [5.663, 5.964, 8.605], [4.306, 8.141, 6.439], [8.296, 1.01, 6.276], [5.224, 7.258, 14.628], [9.1, 3.262, 11.342], [8.242, 5.737, 7.6], [5.286, 4.387, 8.538], [1.198, 0.517, 16.221], [10.488, 8.053, 6.553], [6.395, 3.799, 7.529], [4.173, 4.593, 11.697], [2.153, 3.563, 5.819], [5.603, 3.46, 9.806], [7.638, 10.021, 9.656], [2.613, 4.289, 11.712], [8.825, 5.439, 6.113], [1.242, 7.324, 9.185], [3.838, 4.085, 7.876], [5.604, 0.919, 10.579], [1.817, 5.671, 12.115], [0.274, 1.742, 6.109], [9.371, 2.909, 12.819], [3.615, 9.083, 14.39], [6.728, 1.001, 6.606], [0.624, 3.317, 6.354], [2.062, 9.46, 13.911], [7.601, 6.867, 9.941], [8.049, 2.07, 10.406], [6.477, 1.127, 8.234], [6.08, 0.014, 9.324], [2.216, 3.008, 12.602], [5.849, 9.002, 12.658], [6.244, 2.973, 12.192], [6.797, 8.0, 7.624], [0.875, 4.186, 9.42], [1.538, 8.068, 6.036], [9.853, 0.628, 8.304], [2.889, 5.972, 6.364], [6.051, 10.086, 6.182], [2.118, 7.265, 12.05], [9.965, 0.276, 10.901], [4.785, 4.361, 5.46], [2.226, 0.251, 12.968], [0.789, 5.788, 9.386], [6.353, 2.374, 10.72], [8.956, 0.533, 9.734], [9.567, 6.902, 5.815], [10.376, 3.269, 10.313], [4.706, 8.195, 13.394], [7.767, 6.07, 11.378], [9.976, 4.324, 5.784], [4.895, 9.647, 8.504], [7.15, 6.618, 8.417], [6.222, 2.207, 5.622], [1.395, 8.129, 13.221], [1.501, 7.901, 10.669], [7.487, 4.775, 5.35], [0.604, 3.731, 7.908], [3.409, 4.463, 6.342], [5.507, 8.925, 7.186], [6.265, 3.812, 5.908], [5.46, 4.387, 12.652], [3.703, 7.529, 12.257], [0.049, 7.833, 8.205], [2.294, 3.892, 10.136], [2.859, 7.511, 6.804], [8.603, 6.98, 12.356], [9.984, 9.557, 6.204], [1.178, 1.93, 15.383], [9.77, 0.587, 6.697], [8.298, 3.578, 22.397], [1.305, 8.829, 22.404], [6.548, 10.242, 22.883], [3.048, 1.183, 24.412], [1.479, 4.688, 18.647], [3.002, 0.788, 18.96], [1.303, 3.4, 20.226], [4.8, 2.33, 23.985], [8.296, 1.883, 18.607], [8.049, 8.214, 14.826], [3.054, 8.874, 24.363], [-0.404, 0.756, 19.1], [6.515, 7.458, 20.542], [1.301, 6.107, 22.595], [6.551, 6.433, 24.407], [-0.466, 4.722, 20.546], [6.55, 4.992, 22.881], [1.301, 3.579, 22.4], [4.853, 7.286, 18.739], [4.803, 3.576, 22.398], [3.05, 10.242, 22.886], [8.589, 7.217, 19.05], [8.3, 8.826, 22.401], [6.579, 6.039, 19.045], [-0.448, 6.433, 24.409], [4.799, 0.855, 22.597], [6.55, 1.184, 24.407], [8.165, 4.703, 18.624], [-0.431, 5.686, 18.459], [8.404, 9.911, 18.836], [8.299, 2.33, 23.982], [3.052, 3.624, 24.357], [3.112, 7.476, 20.503], [1.302, 7.578, 23.987], [1.301, 0.856, 22.596], [-0.45, 1.184, 24.41], [3.052, 6.431, 24.408], [0.892, 7.02, 19.4], [6.73, 7.02, 17.05], [3.024, 4.742, 20.746], [-0.45, 10.243, 22.885], [3.051, 4.992, 22.881], [8.169, 8.653, 20.37], [6.525, 9.94, 17.044], [4.816, 3.334, 20.206], [3.004, 6.041, 19.036], [6.598, 4.742, 20.721], [2.676, 0.413, 16.883], [-0.287, 7.171, 16.94], [4.801, 7.579, 23.983], [1.3, 2.329, 23.985], [-0.45, 8.875, 24.36], [4.767, 8.625, 20.316], [3.092, 10.026, 20.756], [4.831, 1.866, 18.611], [8.3, 0.854, 22.595], [1.406, 8.643, 20.347], [4.799, 8.827, 22.398], [6.546, 0.748, 18.838], [6.516, 10.012, 20.595], [4.801, 6.104, 22.592], [6.552, 2.211, 20.404], [6.548, 8.875, 24.357], [-0.494, 2.165, 20.547], [6.55, 3.626, 24.359], [-0.465, 9.727, 20.752], [-0.453, 3.626, 24.356], [-0.45, 4.994, 22.882], [8.301, 7.579, 23.986], [8.301, 6.106, 22.595], [1.236, 1.965, 18.721], [8.282, 3.348, 20.19], [3.352, 2.258, 14.458], [1.112, 9.728, 15.19], [-0.224, 4.62, 16.628], [-0.269, 0.382, 16.967], [1.301, 9.947, 18.9], [1.237, 6.165, 15.684], [4.75, 8.406, 16.778], [1.595, 1.127, 11.066], [8.105, 9.122, 12.81], [7.136, 6.07, 14.916], [3.068, 2.249, 20.418], [8.584, 8.689, 16.858], [8.353, 4.625, 10.919], [4.811, 4.812, 18.805], [4.542, 9.814, 18.682], [5.075, 4.252, 14.163], [2.911, 6.895, 17.121], [-0.928, 2.83, 15.54]]}, "run_times": ["melt and quench of 2 cells with the learned potential PET-MAD, 64 runs (162 atoms): 2,107 to 6,017 s each on 4 vCPUs (AMD EPYC, Intel Xeon).", "r²SCAN relaxation, 128 runs (162 atoms): 150 to 1,161 s each on 16 vCPUs (AMD EPYC, Intel Xeon).", "HSE06 single point, 4 runs (162 atoms): 513 to 1,019 s each on 16 vCPUs (AMD EPYC, Intel Xeon)."]}